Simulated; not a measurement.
{"formula": "MgCo6As2P2", "space_group": "Amm2", "property": "relaxed structure and formation energy", "method": {"name": "r²SCAN", "program": "dft", "known_error": "On magnetic metals in our tests, it missed measured formation enthalpies by 0.08 eV per atom and volumes by 2% on average. Its competing phases and elements may have used any of our builds. Put on one zero, their energies agreed within 0.13 meV per atom in nine of ten, but about one magnetic run in fifty ended in another state."}, "notes": ["A learned potential took the relaxation's first steps, and DFT finished it. No distortion of lower symmetry was looked for, except any that an order of spins or orbitals brings, so the crystal may be unstable against one.", "The hull is built from a list of measured and predicted phases of these elements, in the same method. Most of those were relaxed by a learned potential and then loosely by DFT, which in a few left the potential's cell as it was.", "In our tests the cohesive energies of 22 transition metals missed by 0.4 eV per atom on average, and a compound carries its elements' errors in proportion.", "The states at the Fermi level are averaged over about 0.1 eV.", "A label such as Co1 counts that element's sites, in the structure's order.", "Our list of phases has no other structure of this formula, so none was compared.", "r²SCAN puts the magnetic metals Cr, Fe and Co too low in energy beside many of their compounds, so one that has been made can seem unstable, most of all where that element is among its competing phases. In our tests, the formation energies of CoSb, Co₂P, Zr₂Co, HfCo₂, FeGe, FeSi and Cr₃Si lay about 0.1 to 0.2 eV per atom above measured ones, but those of Pt's alloys with Cr or Fe (CrPt₃, FePt, FePt₃ and Fe₃Pt) lay about as far below.", "r²SCAN can give a metal moments that are too large, or that the real one lacks, and can choose the wrong order."], "caution": "Some of these results are doubtful; see the notes after them.", "structure": {"cell": {"a": 3.417, "b": 6.6, "c": 11.649}, "sites": [["Mg", "2a", 0, 0, 0], ["Co", "2a", 0, 0, 0.4563], ["Co", "2b", 0.5, 0, 0.7764], ["Co", "4d", 0, 0.1948, 0.2466], ["Co", "4e", 0.5, 0.2016, 0.5907], ["As", "4e", 0.5, 0.2282, 0.3952], ["P", "2a", 0, 0, 0.6512], ["P", "2b", 0.5, 0, 0.1738]], "relaxed_in": "r²SCAN", "before_relaxation": {"source": "a calculated one from the Open Quantum Materials Database", "space_group": "Amm2", "cell": {"a": 3.414, "b": 6.642, "c": 11.687}, "sites": [["Mg", "2a", 0, 0, 0], ["Co", "2a", 0, 0, 0.4564], ["Co", "2b", 0.5, 0, 0.7776], ["Co", "4d", 0, 0.1935, 0.2467], ["Co", "4e", 0.5, 0.2024, 0.5898], ["As", "4e", 0.5, 0.2251, 0.3935], ["P", "2a", 0, 0, 0.6514], ["P", "2b", 0.5, 0, 0.1752]]}}, "values": {"formation_energy_eV_per_atom": -0.371, "energy_above_hull_meV_per_atom": 48, "cohesive_energy_eV_per_atom": 4.24, "band_gap_eV": 0.0, "states_at_fermi_level_per_eV_per_atom": 0.36, "unenhanced_sommerfeld_coefficient_mJ_per_K2_per_mol_of_atoms": 0.84, "density_g_per_cm3": 7.45, "volume_Å3_per_atom": 11.94, "magnetic_order": "antiferromagnetic", "kind_of_order_is_decided_in_this_method": false, "net_moment_μB_per_formula_unit": 0.0, "dimensions_of_bonding": 3, "is_polar": true, "nearest_neighbours_Å": {"Co–P": 2.19, "Co–As": 2.27, "Mg–P": 2.65}, "neighbours": {"Mg": "2 P at 2.65 Å, 4 As at 2.76 Å and 4 Co at 2.81 Å [MgP₂As₄ trigonal prism]", "Co1": "1 P at 2.27 Å, 4 As at 2.39 Å and 6 Co (4 at 2.67 and 2 at 2.76 Å)", "Co2": "2 P at 2.25 Å, 2 As at 2.27 Å and 6 Co (2 at 2.54 and 4 at 2.66 Å) [CoP₂As₂ tetrahedron, angles 99 to 113°]", "Co3": "3 P at 2.30 Å, 2 As at 2.44 Å and 6 Co at 2.57 to 2.76 Å", "Co4": "3 P (1 at 2.19 and 2 at 2.28 Å), 1 As at 2.28 Å, 6 Co at 2.54 to 2.67 Å and 2 Mg at 2.81 Å [CoP₃As tetrahedron, angles 97 to 113°]", "As": "6 Co at 2.27 to 2.44 Å and 2 Mg at 2.76 Å", "P1": "9 Co at 2.25 to 2.30 Å", "P2": "6 Co (2 at 2.19 and 4 at 2.30 Å) and 2 Mg at 2.65 Å"}, "shortest_distances_of_other_pairs_Å": {"Mg–Mg": 3.42}, "lowest_mixture_of_other_formulas": [{"formula": "Co2P", "space_group": "Fm-3m", "share_of_atoms": 0.545, "formation_energy_eV_per_atom": -0.455, "structure_is_by_analogy": true}, {"formula": "CoAs2", "space_group": "P2_1/c", "share_of_atoms": 0.182, "formation_energy_eV_per_atom": -0.277, "structure_is_from": "the Materials Project"}, {"formula": "Mg3As2", "space_group": "Ia-3", "share_of_atoms": 0.151, "formation_energy_eV_per_atom": -0.794, "structure_is_from": "the Materials Project"}, {"formula": "Co", "share_of_atoms": 0.121}], "energy_above_that_mixture_meV_per_atom": 48}, "notes_on_the_results": {"notes": ["Through its 4 As and 2 P, Mg shares faces with 2 Mg, edges with 12 Co, and corners with 12 Co. Through its 1 to 4 As and 1 to 3 P, each Co shares edges with 2 Mg and 6 to 8 Co, and corners with 0 to 4 Mg and 12 to 14 Co (Co–P/As–Co 97 to 144°).", "The formation energy is relative to hcp Mg, ferromagnetic fcc Co (lower in r²SCAN than its usual form), black As (not its usual form) and black P (measured enthalpies usually start from red P or else from white P, which lies higher).", "The Co₂P in the mixture lies 50 meV per atom below a measured form, which is in space group Pnma (COD 9009202).", "The magnetic order is undecided, since the lowest states are too close to rank with confidence."]}, "run_times": {"relaxation_and_ground_state": ["The learned potential PET-OMat, first guess at the structure, which DFT may not use (11 atoms): 8 s on 4 vCPUs (Intel Xeon).", "r²SCAN single point, 10 runs (11 atoms): from 19 s (64 k-points, spin-polarised) to 88 s (360 k-points, spin-polarised, light settings) on 4 vCPUs (AMD EPYC), summing to 7.7 min.", "r²SCAN single point, 19 runs (spin-polarised): from 19 s (11 atoms, 360 k-points, light settings) to 95 s (22 atoms, 180 k-points, light settings) on 16 vCPUs, summing to 12 min.", "r²SCAN relaxation, 2 runs (spin-polarised, 5 steps): 27 s (11 atoms, 288 k-points) and 69 s (22 atoms, 162 k-points) on 16 vCPUs (AMD EPYC).", "r²SCAN single point, with its SCF unconverged, 2 runs (11 atoms, 360 k-points, spin-polarised, light settings): 7.2 to 7.7 min each on 4 vCPUs (AMD EPYC).", "r²SCAN single point, 2 runs (11 atoms, 360 k-points, spin-polarised, light settings): 89 to 95 s each on 16 vCPUs (AMD EPYC).", "r²SCAN single point with band energies (22 atoms, 330 k-points, bands at 167 k-points, spin-polarised): 1.8 min on 16 vCPUs (AMD EPYC).", "Together these used 6.3 vCPU-hours."]}}